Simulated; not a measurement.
{"material": "amorphous Zn₀.₇Ti₀.₃O₁.₃ on 4H-SiC", "family": "amorphous insulators on GaN and silicon carbide", "design": {"channel": "4H-SiC", "host": "Zn", "guest": "Ti", "share": 0.3, "nitrogen": 0}, "what": "one periodic stack of amorphous Zn₀.₇Ti₀.₃O₁.₃ and 4H-SiC(0001), with two interfaces", "formula": "Ti15Zn35C120H24O77Si120", "method": "Quenched from the melt with the learned potential PET-MAD, and partly relaxed in r²SCAN with the channel's inner planes held. The barriers use this stack's line-up, HSE06 edges for the channel, and dielectric-dependent PBE0 edges for the vibrating glass. The channel is two mirrored halves, whose backs are capped with hydrogen and face each other across a gap.", "check_against_measurements": {"summary": "Barriers for holes were compared with 18 photoemission values from three groups, mostly of simple oxides on GaN. A change of insulator within one group's values was 0.63 eV off, against 1.03 eV for predicting no change, but among the metal oxides alone it was hardly better than predicting no change. Barriers for electrons failed the same check (1.6 eV off, no better than no change), and oxynitrides, the interface's own dipole and the other properties are unchecked.", "properties": {"barrier for holes": {"bar": "missed, with an error in a change of 0.63 eV, where 0.5 was allowed and predicting no change gives 1.03", "least_change_taken_as_resolved": "0.65 eV"}}, "failed": {"barrier for electrons": "an error in a change of 1.63 eV, against a bar of 0.50 and 1.60 for predicting no change"}}, "known_limit": "Against 12 measured cases on GaN and SiC, ten of this method's conduction edges were within about 0.8 eV, as often high as low. MgO's was about 3 eV too low, and that of an oxide of Al and Ti 1.5 eV too high. So a change in the barrier for electrons between insulators was no better than predicting none.", "caveats": ["By our own rule, a cell is partly crystallised if its cations' strongest Bragg peak is over half a perfect crystal's. Glassy ones have 0.15 to 0.4 of it, and some lie between.", "The hybrid's gaps of these glasses can miss those of real films by about 2 eV either way. Silica's is 9.9 eV against a measured 8.9 (Afanas'ev and Stesmans, 2000), and MgO's barriers on GaN are 2.3 eV for holes and 0.1 for electrons, against a measured 1.2 and 2.8 (Supardan and colleagues, 2019)."], "quench_ps": 14.1, "partly_crystallised": false, "strongest_bragg_peak_of_the_cations": 0.26, "barriers_ev": {"electrons": -0.536, "holes": 1.827}, "r2scan_gap_at_one_k_point_ev": 1.822, "largest_force_left_ev_angstrom": 0.058, "structure_from_learned_potential": {"lattice_angstrom": [[9.228, 5.328, 0.0], [-9.228, 5.328, 0.0], [0.0, 0.0, 45.653]], "sites_fractional": [["Si", 0.9995, 0.5015, 0.6011], ["Si", 0.1676, 0.8341, 0.6015], ["Si", 0.0023, 0.0045, 0.6009], ["Si", 0.1686, 0.3361, 0.601], ["Si", 0.3342, 0.6718, 0.6009], ["Si", 0.3306, 0.1658, 0.5991], ["Si", 0.4997, 0.506, 0.6002], ["Si", 0.6666, 0.8368, 0.6003], ["Si", 0.5011, 0.0026, 0.6003], ["Si", 0.6691, 0.3359, 0.5998], ["Si", 0.8307, 0.6677, 0.6015], ["Si", 0.8352, 0.17, 0.6013], ["C", 0.1662, 0.6676, 0.587], ["C", 0.3335, 0.0007, 0.5865], ["C", 0.167, 0.1697, 0.5861], ["C", 0.3326, 0.5039, 0.5869], ["C", 0.5002, 0.8361, 0.5864], ["C", 0.5001, 0.3359, 0.587], ["C", 0.6669, 0.6702, 0.5864], ["C", 0.8345, 0.0029, 0.587], ["C", 0.6682, 0.1686, 0.5867], ["C", 0.8343, 0.5027, 0.5867], ["C", 0.0002, 0.8351, 0.5878], ["C", 0.0014, 0.3356, 0.5872], ["Si", 0.1664, 0.6667, 0.5456], ["Si", 0.3332, 0.9997, 0.5452], ["Si", 0.1664, 0.1672, 0.5451], ["Si", 0.3329, 0.5007, 0.5454], ["Si", 0.4998, 0.8336, 0.5452], ["Si", 0.5001, 0.3339, 0.5453], ["Si", 0.6668, 0.6674, 0.5453], ["Si", 0.8335, 0.0005, 0.5455], ["Si", 0.667, 0.1668, 0.5453], ["Si", 0.8337, 0.5007, 0.5454], ["Si", 0.9999, 0.8335, 0.5459], ["Si", 0.0002, 0.3337, 0.5456], ["C", 0.1667, 0.5, 0.5315], ["C", 0.3333, 0.8333, 0.5315], ["C", 0.1667, 1.0, 0.5315], ["C", 0.3333, 0.3333, 0.5315], ["C", 0.5, 0.6667, 0.5315], ["C", 0.5, 0.1667, 0.5315], ["C", 0.6667, 0.5, 0.5315], ["C", 0.8333, 0.8333, 0.5315], ["C", 0.6667, 1.0, 0.5315], ["C", 0.8333, 0.3333, 0.5315], ["C", 0.0, 0.6667, 0.5315], ["C", 0.0, 0.1667, 0.5315], ["Si", 0.1667, 0.5, 0.49], ["Si", 0.3333, 0.8333, 0.49], ["Si", 0.1667, 1.0, 0.49], ["Si", 0.3333, 0.3333, 0.49], ["Si", 0.5, 0.6667, 0.49], ["Si", 0.5, 0.1667, 0.49], ["Si", 0.6667, 0.5, 0.49], ["Si", 0.8333, 0.8333, 0.49], ["Si", 0.6667, 1.0, 0.49], ["Si", 0.8333, 0.3333, 0.49], ["Si", 0.0, 0.6667, 0.49], ["Si", 0.0, 0.1667, 0.49], ["C", 0.1667, 0.6667, 0.4762], ["C", 0.3333, 0.0, 0.4762], ["C", 0.1667, 0.1667, 0.4762], ["C", 0.3333, 0.5, 0.4762], ["C", 0.5, 0.8333, 0.4762], ["C", 0.5, 0.3333, 0.4762], ["C", 0.6667, 0.6667, 0.4762], ["C", 0.8333, 0.0, 0.4762], ["C", 0.6667, 0.1667, 0.4762], ["C", 0.8333, 0.5, 0.4762], ["C", 0.0, 0.8333, 0.4762], ["C", 0.0, 0.3333, 0.4762], ["Si", 0.1667, 0.6667, 0.4348], ["Si", 0.3333, 0.0, 0.4348], ["Si", 0.1667, 0.1667, 0.4348], ["Si", 0.3333, 0.5, 0.4348], ["Si", 0.5, 0.8333, 0.4348], ["Si", 0.5, 0.3333, 0.4348], ["Si", 0.6667, 0.6667, 0.4348], ["Si", 0.8333, 0.0, 0.4348], ["Si", 0.6667, 0.1667, 0.4348], ["Si", 0.8333, 0.5, 0.4348], ["Si", 0.0, 0.8333, 0.4348], ["Si", 0.0, 0.3333, 0.4348], ["C", 1.0, 0.5, 0.4211], ["C", 0.1667, 0.8333, 0.4211], ["C", 0.0, 0.0, 0.4211], ["C", 0.1667, 0.3333, 0.4211], ["C", 0.3333, 0.6667, 0.4211], ["C", 0.3333, 0.1667, 0.4211], ["C", 0.5, 0.5, 0.4211], ["C", 0.6667, 0.8333, 0.4211], ["C", 0.5, 1.0, 0.4211], ["C", 0.6667, 0.3333, 0.4211], ["C", 0.8333, 0.6667, 0.4211], ["C", 0.8333, 0.1667, 0.4211], ["Si", 1.0, 0.5, 0.3797], ["Si", 0.1667, 0.8333, 0.3797], ["Si", 0.0, 0.0, 0.3797], ["Si", 0.1667, 0.3333, 0.3797], ["Si", 0.3333, 0.6667, 0.3797], ["Si", 0.3333, 0.1667, 0.3797], ["Si", 0.5, 0.5, 0.3797], ["Si", 0.6667, 0.8333, 0.3797], ["Si", 0.5, 1.0, 0.3797], ["Si", 0.6667, 0.3333, 0.3797], ["Si", 0.8333, 0.6667, 0.3797], ["Si", 0.8333, 0.1667, 0.3797], ["C", 0.1667, 0.6667, 0.3659], ["C", 0.3333, 0.0, 0.3659], ["C", 0.1667, 0.1667, 0.3659], ["C", 0.3333, 0.5, 0.3659], ["C", 0.5, 0.8333, 0.3659], ["C", 0.5, 0.3333, 0.3659], ["C", 0.6667, 0.6667, 0.3659], ["C", 0.8333, 0.0, 0.3659], ["C", 0.6667, 0.1667, 0.3659], ["C", 0.8333, 0.5, 0.3659], ["C", 0.0, 0.8333, 0.3659], ["C", 0.0, 0.3333, 0.3659], ["H", 0.1667, 0.6667, 0.3424], ["H", 0.3333, 0.0, 0.3424], ["H", 0.1667, 0.1667, 0.3424], ["H", 0.3333, 0.5, 0.3424], ["H", 0.5, 0.8333, 0.3424], ["H", 0.5, 0.3333, 0.3424], ["H", 0.6667, 0.6667, 0.3424], ["H", 0.8333, 0.0, 0.3424], ["H", 0.6667, 0.1667, 0.3424], ["H", 0.8333, 0.5, 0.3424], ["H", 0.0, 0.8333, 0.3424], ["H", 0.0, 0.3333, 0.3424], ["Si", 0.0021, 0.5036, 0.0006], ["Si", 0.1678, 0.8362, 0.0004], ["Si", 0.9968, 0.9994, 0.9997], ["Si", 0.1667, 0.334, 0.9995], ["Si", 0.3327, 0.6678, 0.0009], ["Si", 0.3345, 0.1675, 0.9993], ["Si", 0.5033, 0.503, 0.9999], ["Si", 0.6649, 0.8358, 0.9992], ["Si", 0.501, 0.0017, 0.0005], ["Si", 0.6698, 0.3368, 0.0006], ["Si", 0.835, 0.6708, 1.0], ["Si", 0.8304, 0.1651, 0.9994], ["C", 0.1679, 0.6693, 0.014], ["C", 0.3343, 0.0024, 0.0139], ["C", 0.1669, 0.1672, 0.0127], ["C", 0.3347, 0.501, 0.0134], ["C", 0.4989, 0.834, 0.0137], ["C", 0.5008, 0.3351, 0.013], ["C", 0.6668, 0.6695, 0.0134], ["C", 0.8318, 0.0003, 0.0136], ["C", 0.6669, 0.1689, 0.0142], ["C", 0.8347, 0.5029, 0.0139], ["C", 0.0011, 0.8356, 0.014], ["C", 0.9998, 0.3336, 0.013], ["Si", 0.1669, 0.6672, 0.0554], ["Si", 0.3335, 0.0006, 0.0552], ["Si", 0.1666, 0.1666, 0.0547], ["Si", 0.3337, 0.5001, 0.0551], ["Si", 0.5, 0.8334, 0.0552], ["Si", 0.5, 0.3334, 0.055], ["Si", 0.6666, 0.6674, 0.055], ["Si", 0.833, 0.9999, 0.0549], ["Si", 0.6668, 0.1672, 0.0552], ["Si", 0.8336, 0.5005, 0.0552], ["Si", 0.0001, 0.8337, 0.0551], ["Si", 0.9998, 0.333, 0.0548], ["C", 0.1667, 0.5, 0.0688], ["C", 0.3333, 0.8333, 0.0688], ["C", 0.1667, 1.0, 0.0688], ["C", 0.3333, 0.3333, 0.0688], ["C", 0.5, 0.6667, 0.0688], ["C", 0.5, 0.1667, 0.0688], ["C", 0.6667, 0.5, 0.0688], ["C", 0.8333, 0.8333, 0.0688], ["C", 0.6667, 1.0, 0.0688], ["C", 0.8333, 0.3333, 0.0688], ["C", 0.0, 0.6667, 0.0688], ["C", 0.0, 0.1667, 0.0688], ["Si", 0.1667, 0.5, 0.1103], ["Si", 0.3333, 0.8333, 0.1103], ["Si", 0.1667, 1.0, 0.1103], ["Si", 0.3333, 0.3333, 0.1103], ["Si", 0.5, 0.6667, 0.1103], ["Si", 0.5, 0.1667, 0.1103], ["Si", 0.6667, 0.5, 0.1103], ["Si", 0.8333, 0.8333, 0.1103], ["Si", 0.6667, 1.0, 0.1103], ["Si", 0.8333, 0.3333, 0.1103], ["Si", 0.0, 0.6667, 0.1103], ["Si", 0.0, 0.1667, 0.1103], ["C", 0.1667, 0.6667, 0.1241], ["C", 0.3333, 0.0, 0.1241], ["C", 0.1667, 0.1667, 0.1241], ["C", 0.3333, 0.5, 0.1241], ["C", 0.5, 0.8333, 0.1241], ["C", 0.5, 0.3333, 0.1241], ["C", 0.6667, 0.6667, 0.1241], ["C", 0.8333, 0.0, 0.1241], ["C", 0.6667, 0.1667, 0.1241], ["C", 0.8333, 0.5, 0.1241], ["C", 0.0, 0.8333, 0.1241], ["C", 0.0, 0.3333, 0.1241], ["Si", 0.1667, 0.6667, 0.1655], ["Si", 0.3333, 0.0, 0.1655], ["Si", 0.1667, 0.1667, 0.1655], ["Si", 0.3333, 0.5, 0.1655], ["Si", 0.5, 0.8333, 0.1655], ["Si", 0.5, 0.3333, 0.1655], ["Si", 0.6667, 0.6667, 0.1655], ["Si", 0.8333, 0.0, 0.1655], ["Si", 0.6667, 0.1667, 0.1655], ["Si", 0.8333, 0.5, 0.1655], ["Si", 0.0, 0.8333, 0.1655], ["Si", 0.0, 0.3333, 0.1655], ["C", 1.0, 0.5, 0.1791], ["C", 0.1667, 0.8333, 0.1791], ["C", 0.0, 0.0, 0.1791], ["C", 0.1667, 0.3333, 0.1791], ["C", 0.3333, 0.6667, 0.1791], ["C", 0.3333, 0.1667, 0.1791], ["C", 0.5, 0.5, 0.1791], ["C", 0.6667, 0.8333, 0.1791], ["C", 0.5, 1.0, 0.1791], ["C", 0.6667, 0.3333, 0.1791], ["C", 0.8333, 0.6667, 0.1791], ["C", 0.8333, 0.1667, 0.1791], ["Si", 1.0, 0.5, 0.2206], ["Si", 0.1667, 0.8333, 0.2206], ["Si", 0.0, 0.0, 0.2206], ["Si", 0.1667, 0.3333, 0.2206], ["Si", 0.3333, 0.6667, 0.2206], ["Si", 0.3333, 0.1667, 0.2206], ["Si", 0.5, 0.5, 0.2206], ["Si", 0.6667, 0.8333, 0.2206], ["Si", 0.5, 1.0, 0.2206], ["Si", 0.6667, 0.3333, 0.2206], ["Si", 0.8333, 0.6667, 0.2206], ["Si", 0.8333, 0.1667, 0.2206], ["C", 0.1667, 0.6667, 0.2344], ["C", 0.3333, 0.0, 0.2344], ["C", 0.1667, 0.1667, 0.2344], ["C", 0.3333, 0.5, 0.2344], ["C", 0.5, 0.8333, 0.2344], ["C", 0.5, 0.3333, 0.2344], ["C", 0.6667, 0.6667, 0.2344], ["C", 0.8333, 0.0, 0.2344], ["C", 0.6667, 0.1667, 0.2344], ["C", 0.8333, 0.5, 0.2344], ["C", 0.0, 0.8333, 0.2344], ["C", 0.0, 0.3333, 0.2344], ["H", 0.1667, 0.6667, 0.2579], ["H", 0.3333, 0.0, 0.2579], ["H", 0.1667, 0.1667, 0.2579], ["H", 0.3333, 0.5, 0.2579], ["H", 0.5, 0.8333, 0.2579], ["H", 0.5, 0.3333, 0.2579], ["H", 0.6667, 0.6667, 0.2579], ["H", 0.8333, 0.0, 0.2579], ["H", 0.6667, 0.1667, 0.2579], ["H", 0.8333, 0.5, 0.2579], ["H", 0.0, 0.8333, 0.2579], ["H", 0.0, 0.3333, 0.2579], ["O", 0.9958, 0.5006, 0.6372], ["O", 0.8214, 0.3393, 0.688], ["O", 0.6555, 0.1159, 0.7358], ["O", 0.8611, 0.4335, 0.8556], ["O", 0.3288, 0.5107, 0.9084], ["Ti", 0.1567, 0.1668, 0.6658], ["O", 0.8363, 0.1756, 0.6374], ["O", 0.6628, 0.8409, 0.6363], ["O", 0.8324, 0.8412, 0.6891], ["O", 0.5951, 0.1275, 0.9122], ["O", 0.5078, 0.0043, 0.9649], ["Ti", 0.9904, 0.194, 0.7669], ["O", 0.322, 0.1606, 0.6353], ["O", 0.3824, 0.118, 0.7482], ["Ti", 0.156, 0.0938, 0.8786], ["O", 0.8093, 0.0238, 0.7678], ["Zn", 0.6459, 0.9299, 0.7214], ["Zn", 0.115, 0.517, 0.7272], ["Zn", 0.4508, 0.275, 0.8472], ["O", 0.789, 0.7044, 0.9085], ["Ti", 0.5023, 0.3583, 0.7074], ["O", 0.6407, 0.4941, 0.6859], ["O", 0.5416, 0.6592, 0.8582], ["O", 0.6653, 0.2601, 0.7937], ["O", 0.7199, 0.6938, 0.7531], ["O", 0.6745, 0.3443, 0.964], ["O", 0.6024, 0.21, 0.8549], ["O", 0.1792, 0.8337, 0.637], ["Zn", 0.7637, 0.5408, 0.7607], ["Zn", 0.3508, 0.9666, 0.8148], ["O", 0.9174, 0.5131, 0.741], ["O", 0.0344, 0.7434, 0.8542], ["Zn", 0.496, 0.3365, 0.6509], ["Zn", 0.4768, 0.7696, 0.8751], ["O", 0.8708, 0.5587, 0.7989], ["Zn", 0.6665, 0.1722, 0.6616], ["Zn", 0.4588, 0.0484, 0.7167], ["O", 0.0726, 0.2988, 0.7996], ["O", 0.1623, 0.5163, 0.6873], ["Ti", 0.9942, 0.8385, 0.6987], ["O", 0.4963, 0.1931, 0.6864], ["O", 0.4962, 0.5094, 0.636], ["O", 0.9661, 0.3002, 0.7388], ["Zn", 0.6502, 0.0738, 0.778], ["Zn", 0.2476, 0.4291, 0.8699], ["O", 0.8313, 0.6785, 0.9646], ["O", 0.4112, 0.5938, 0.7915], ["O", 0.3239, 0.3615, 0.839], ["Zn", 0.9344, 0.1777, 0.9051], ["Zn", 0.0463, 0.66, 0.775], ["Zn", 0.0275, 0.8536, 0.8223], ["Zn", 0.6975, 0.5308, 0.9391], ["Ti", 0.8721, 0.8782, 0.7652], ["Ti", 0.7543, 0.4177, 0.8244], ["O", 0.1898, 0.6053, 0.7663], ["Zn", 0.1908, 0.9862, 0.7597], ["O", 0.008, 0.5121, 0.9648], ["O", 0.8169, 0.1608, 0.9639], ["O", 0.6697, 0.335, 0.6361], ["Ti", 0.5061, 0.2604, 0.7765], ["O", 0.3487, 0.8598, 0.8586], ["O", 0.3406, 0.6848, 0.6371], ["Ti", 0.1646, 0.6918, 0.8646], ["O", 0.3223, 0.655, 0.9641], ["O", 0.1728, 0.8385, 0.9645], ["O", 0.372, 0.1628, 0.808], ["Ti", 0.5163, 0.5979, 0.7573], ["O", 0.9939, 0.9949, 0.964], ["O", 0.6666, 0.9952, 0.6822], ["O", 0.1589, 0.0094, 0.6862], ["O", 0.0113, 0.024, 0.6365], ["Ti", 0.728, 0.3164, 0.8857], ["Zn", 0.3302, 0.5048, 0.6681], ["Zn", 0.1526, 0.67, 0.663], ["O", 0.3459, 0.1494, 0.8814], ["O", 0.1204, 0.6751, 0.9034], ["Zn", 0.5066, 0.1744, 0.9439], ["O", 0.376, 0.8801, 0.6891], ["Zn", 0.6704, 0.6779, 0.6633], ["O", 0.9956, 0.6811, 0.6865], ["O", 0.5025, 0.0029, 0.6365], ["O", 0.6327, 0.3535, 0.7381], ["Zn", 0.1652, 0.6775, 0.9434], ["O", 0.5023, 0.5053, 0.9628], ["O", 0.8805, 0.322, 0.9068], ["O", 0.5011, 0.6897, 0.6824], ["O", 0.6593, 0.8444, 0.9634], ["O", 0.6347, 0.4774, 0.8414], ["O", 0.1133, 0.235, 0.8881], ["Zn", 0.9757, 0.747, 0.896], ["Zn", 0.8399, 0.0033, 0.6619], ["Zn", 0.6567, 0.5948, 0.8779], ["O", 0.0806, 0.0881, 0.7673], ["Zn", 0.8531, 0.3415, 0.947], ["O", 0.1921, 0.553, 0.846], ["Ti", 0.3374, 0.5024, 0.9458], ["O", 0.3333, 0.3217, 0.6824], ["O", 0.3378, 0.1618, 0.9628], ["Zn", 0.0026, 0.343, 0.6641], ["Zn", 0.2041, 0.505, 0.8042], ["O", 0.0804, 0.9533, 0.9069], ["O", 0.0047, 0.8414, 0.7412], ["Zn", 0.834, 0.5164, 0.663], ["O", 0.5472, 0.4444, 0.784], ["Ti", 0.4937, 0.8353, 0.665], ["Zn", 0.4989, 0.5416, 0.823], ["Zn", 0.3858, 0.7635, 0.7732], ["Zn", 0.4538, 0.0426, 0.8798], ["O", 0.5213, 0.7666, 0.7438], ["Ti", 0.7997, 0.3239, 0.7268], ["O", 0.6552, 0.4182, 0.9034], ["O", 0.1726, 0.3349, 0.6372], ["Zn", 0.3212, 0.0002, 0.6611], ["O", 0.4807, 0.8371, 0.9129], ["O", 0.4855, 0.9286, 0.7963], ["O", 0.7843, 0.9927, 0.9142], ["O", 0.1819, 0.3469, 0.9632], ["O", 0.0956, 0.0408, 0.8412], ["O", 0.1656, 0.8548, 0.7932], ["Ti", 0.623, 0.9694, 0.9339], ["O", 0.8148, 0.6574, 0.6369], ["Zn", 0.8292, 0.8568, 0.9382], ["Zn", 0.1613, 0.9992, 0.9455], ["Zn", 0.1887, 0.2015, 0.8135], ["O", 0.8696, 0.8351, 0.8007], ["O", 0.0168, 0.1771, 0.6838], ["O", 0.4294, 0.4513, 0.7326]]}, "structure_after_r2scan": {"lattice_angstrom": [[9.228, 5.328, 0.0], [-9.228, 5.328, 0.0], [0.0, 0.0, 45.653]], "sites_fractional": [["Si", 0.9989, 0.4987, 0.6008], ["Si", 0.1671, 0.8313, 0.6014], ["Si", 0.0016, 0.0016, 0.6006], ["Si", 0.1681, 0.3331, 0.6009], ["Si", 0.3335, 0.6687, 0.6004], ["Si", 0.3293, 0.1626, 0.5991], ["Si", 0.4989, 0.5031, 0.6001], ["Si", 0.6661, 0.8336, 0.6], ["Si", 0.5002, 0.9996, 0.6], ["Si", 0.6683, 0.333, 0.5997], ["Si", 0.8297, 0.6649, 0.6014], ["Si", 0.8344, 0.1669, 0.6009], ["C", 0.1655, 0.6651, 0.5869], ["C", 0.3328, 0.9983, 0.5865], ["C", 0.1664, 0.1671, 0.5861], ["C", 0.3321, 0.5011, 0.5869], ["C", 0.4998, 0.8337, 0.5864], ["C", 0.4992, 0.3332, 0.5872], ["C", 0.6661, 0.6674, 0.5864], ["C", 0.8338, 0.0002, 0.587], ["C", 0.6674, 0.1662, 0.5867], ["C", 0.8336, 0.5003, 0.5867], ["C", 0.9996, 0.8325, 0.588], ["C", 0.0009, 0.3331, 0.5872], ["Si", 0.1663, 0.6662, 0.5455], ["Si", 0.333, 0.9993, 0.5452], ["Si", 0.1663, 0.1668, 0.545], ["Si", 0.3328, 0.5002, 0.5454], ["Si", 0.4998, 0.8332, 0.5451], ["Si", 0.4999, 0.3334, 0.5453], ["Si", 0.6666, 0.6669, 0.5453], ["Si", 0.8335, 0.0, 0.5455], ["Si", 0.6669, 0.1664, 0.5453], ["Si", 0.8336, 0.5002, 0.5454], ["Si", 0.9998, 0.833, 0.5459], ["Si", 0.0003, 0.3332, 0.5456], ["C", 0.1667, 0.5, 0.5315], ["C", 0.3333, 0.8333, 0.5315], ["C", 0.1667, 1.0, 0.5315], ["C", 0.3333, 0.3333, 0.5315], ["C", 0.5, 0.6667, 0.5315], ["C", 0.5, 0.1667, 0.5315], ["C", 0.6667, 0.5, 0.5315], ["C", 0.8333, 0.8333, 0.5315], ["C", 0.6667, 1.0, 0.5315], ["C", 0.8333, 0.3333, 0.5315], ["C", 0.0, 0.6667, 0.5315], ["C", 0.0, 0.1667, 0.5315], ["Si", 0.1667, 0.5, 0.49], ["Si", 0.3333, 0.8333, 0.49], ["Si", 0.1667, 1.0, 0.49], ["Si", 0.3333, 0.3333, 0.49], ["Si", 0.5, 0.6667, 0.49], ["Si", 0.5, 0.1667, 0.49], ["Si", 0.6667, 0.5, 0.49], ["Si", 0.8333, 0.8333, 0.49], ["Si", 0.6667, 1.0, 0.49], ["Si", 0.8333, 0.3333, 0.49], ["Si", 0.0, 0.6667, 0.49], ["Si", 0.0, 0.1667, 0.49], ["C", 0.1667, 0.6667, 0.4762], ["C", 0.3333, 0.0, 0.4762], ["C", 0.1667, 0.1667, 0.4762], ["C", 0.3333, 0.5, 0.4762], ["C", 0.5, 0.8333, 0.4762], ["C", 0.5, 0.3333, 0.4762], ["C", 0.6667, 0.6667, 0.4762], ["C", 0.8333, 0.0, 0.4762], ["C", 0.6667, 0.1667, 0.4762], ["C", 0.8333, 0.5, 0.4762], ["C", 0.0, 0.8333, 0.4762], ["C", 0.0, 0.3333, 0.4762], ["Si", 0.1667, 0.6667, 0.4348], ["Si", 0.3333, 0.0, 0.4348], ["Si", 0.1667, 0.1667, 0.4348], ["Si", 0.3333, 0.5, 0.4348], ["Si", 0.5, 0.8333, 0.4348], ["Si", 0.5, 0.3333, 0.4348], ["Si", 0.6667, 0.6667, 0.4348], ["Si", 0.8333, 0.0, 0.4348], ["Si", 0.6667, 0.1667, 0.4348], ["Si", 0.8333, 0.5, 0.4348], ["Si", 0.0, 0.8333, 0.4348], ["Si", 0.0, 0.3333, 0.4348], ["C", 1.0, 0.5, 0.4211], ["C", 0.1667, 0.8333, 0.4211], ["C", 0.0, 0.0, 0.4211], ["C", 0.1667, 0.3333, 0.4211], ["C", 0.3333, 0.6667, 0.4211], ["C", 0.3333, 0.1667, 0.4211], ["C", 0.5, 0.5, 0.4211], ["C", 0.6667, 0.8333, 0.4211], ["C", 0.5, 1.0, 0.4211], ["C", 0.6667, 0.3333, 0.4211], ["C", 0.8333, 0.6667, 0.4211], ["C", 0.8333, 0.1667, 0.4211], ["Si", 1.0, 0.5, 0.3797], ["Si", 0.1667, 0.8333, 0.3797], ["Si", 0.0, 0.0, 0.3797], ["Si", 0.1667, 0.3333, 0.3797], ["Si", 0.3333, 0.6667, 0.3797], ["Si", 0.3333, 0.1667, 0.3797], ["Si", 0.5, 0.5, 0.3797], ["Si", 0.6667, 0.8333, 0.3797], ["Si", 0.5, 1.0, 0.3797], ["Si", 0.6667, 0.3333, 0.3797], ["Si", 0.8333, 0.6667, 0.3797], ["Si", 0.8333, 0.1667, 0.3797], ["C", 0.1667, 0.6667, 0.3659], ["C", 0.3333, 0.0, 0.3659], ["C", 0.1667, 0.1667, 0.3659], ["C", 0.3333, 0.5, 0.3659], ["C", 0.5, 0.8333, 0.3659], ["C", 0.5, 0.3333, 0.3659], ["C", 0.6667, 0.6667, 0.3659], ["C", 0.8333, 0.0, 0.3659], ["C", 0.6667, 0.1667, 0.3659], ["C", 0.8333, 0.5, 0.3659], ["C", 0.0, 0.8333, 0.3659], ["C", 0.0, 0.3333, 0.3659], ["H", 0.1667, 0.6667, 0.3424], ["H", 0.3333, 0.0, 0.3424], ["H", 0.1667, 0.1667, 0.3424], ["H", 0.3333, 0.5, 0.3424], ["H", 0.5, 0.8333, 0.3424], ["H", 0.5, 0.3333, 0.3424], ["H", 0.6667, 0.6667, 0.3424], ["H", 0.8333, 0.0, 0.3424], ["H", 0.6667, 0.1667, 0.3424], ["H", 0.8333, 0.5, 0.3424], ["H", 0.0, 0.8333, 0.3424], ["H", 0.0, 0.3333, 0.3424], ["Si", 0.9999, 0.5005, 1.0], ["Si", 0.167, 0.8334, 0.0005], ["Si", 0.9973, 0.9982, 0.9996], ["Si", 0.1659, 0.332, 0.9993], ["Si", 0.3325, 0.6662, 0.0009], ["Si", 0.335, 0.1659, 0.9991], ["Si", 0.5026, 0.5011, 0.0001], ["Si", 0.6643, 0.8336, 0.9993], ["Si", 0.5, 0.999, 0.0002], ["Si", 0.6695, 0.3357, 0.0001], ["Si", 0.8344, 0.6689, 0.0003], ["Si", 0.8297, 0.1623, 0.9995], ["C", 0.1665, 0.6662, 0.0137], ["C", 0.3339, 0.0003, 0.0137], ["C", 0.1671, 0.1662, 0.0125], ["C", 0.3337, 0.4992, 0.0134], ["C", 0.4985, 0.8321, 0.0137], ["C", 0.5008, 0.3335, 0.0129], ["C", 0.6663, 0.6677, 0.0135], ["C", 0.8317, 0.9984, 0.0136], ["C", 0.6662, 0.1673, 0.0138], ["C", 0.8342, 0.5013, 0.0137], ["C", 0.0009, 0.8341, 0.014], ["C", 0.9989, 0.3316, 0.0127], ["Si", 0.1665, 0.6666, 0.0552], ["Si", 0.3334, 0.0002, 0.055], ["Si", 0.1667, 0.1664, 0.0546], ["Si", 0.3334, 0.4998, 0.0551], ["Si", 0.4998, 0.833, 0.0551], ["Si", 0.5, 0.3331, 0.0549], ["Si", 0.6665, 0.6671, 0.055], ["Si", 0.8329, 0.9995, 0.0549], ["Si", 0.6666, 0.1669, 0.055], ["Si", 0.8335, 0.5001, 0.0551], ["Si", 0.0001, 0.8335, 0.0551], ["Si", 0.9996, 0.3326, 0.0547], ["C", 0.1667, 0.5, 0.0688], ["C", 0.3333, 0.8333, 0.0688], ["C", 0.1667, 1.0, 0.0688], ["C", 0.3333, 0.3333, 0.0688], ["C", 0.5, 0.6667, 0.0688], ["C", 0.5, 0.1667, 0.0688], ["C", 0.6667, 0.5, 0.0688], ["C", 0.8333, 0.8333, 0.0688], ["C", 0.6667, 1.0, 0.0688], ["C", 0.8333, 0.3333, 0.0688], ["C", 0.0, 0.6667, 0.0688], ["C", 0.0, 0.1667, 0.0688], ["Si", 0.1667, 0.5, 0.1103], ["Si", 0.3333, 0.8333, 0.1103], ["Si", 0.1667, 1.0, 0.1103], ["Si", 0.3333, 0.3333, 0.1103], ["Si", 0.5, 0.6667, 0.1103], ["Si", 0.5, 0.1667, 0.1103], ["Si", 0.6667, 0.5, 0.1103], ["Si", 0.8333, 0.8333, 0.1103], ["Si", 0.6667, 1.0, 0.1103], ["Si", 0.8333, 0.3333, 0.1103], ["Si", 0.0, 0.6667, 0.1103], ["Si", 0.0, 0.1667, 0.1103], ["C", 0.1667, 0.6667, 0.1241], ["C", 0.3333, 0.0, 0.1241], ["C", 0.1667, 0.1667, 0.1241], ["C", 0.3333, 0.5, 0.1241], ["C", 0.5, 0.8333, 0.1241], ["C", 0.5, 0.3333, 0.1241], ["C", 0.6667, 0.6667, 0.1241], ["C", 0.8333, 0.0, 0.1241], ["C", 0.6667, 0.1667, 0.1241], ["C", 0.8333, 0.5, 0.1241], ["C", 0.0, 0.8333, 0.1241], ["C", 0.0, 0.3333, 0.1241], ["Si", 0.1667, 0.6667, 0.1655], ["Si", 0.3333, 0.0, 0.1655], ["Si", 0.1667, 0.1667, 0.1655], ["Si", 0.3333, 0.5, 0.1655], ["Si", 0.5, 0.8333, 0.1655], ["Si", 0.5, 0.3333, 0.1655], ["Si", 0.6667, 0.6667, 0.1655], ["Si", 0.8333, 0.0, 0.1655], ["Si", 0.6667, 0.1667, 0.1655], ["Si", 0.8333, 0.5, 0.1655], ["Si", 0.0, 0.8333, 0.1655], ["Si", 0.0, 0.3333, 0.1655], ["C", 1.0, 0.5, 0.1791], ["C", 0.1667, 0.8333, 0.1791], ["C", 0.0, 0.0, 0.1791], ["C", 0.1667, 0.3333, 0.1791], ["C", 0.3333, 0.6667, 0.1791], ["C", 0.3333, 0.1667, 0.1791], ["C", 0.5, 0.5, 0.1791], ["C", 0.6667, 0.8333, 0.1791], ["C", 0.5, 1.0, 0.1791], ["C", 0.6667, 0.3333, 0.1791], ["C", 0.8333, 0.6667, 0.1791], ["C", 0.8333, 0.1667, 0.1791], ["Si", 1.0, 0.5, 0.2206], ["Si", 0.1667, 0.8333, 0.2206], ["Si", 0.0, 0.0, 0.2206], ["Si", 0.1667, 0.3333, 0.2206], ["Si", 0.3333, 0.6667, 0.2206], ["Si", 0.3333, 0.1667, 0.2206], ["Si", 0.5, 0.5, 0.2206], ["Si", 0.6667, 0.8333, 0.2206], ["Si", 0.5, 1.0, 0.2206], ["Si", 0.6667, 0.3333, 0.2206], ["Si", 0.8333, 0.6667, 0.2206], ["Si", 0.8333, 0.1667, 0.2206], ["C", 0.1667, 0.6667, 0.2344], ["C", 0.3333, 0.0, 0.2344], ["C", 0.1667, 0.1667, 0.2344], ["C", 0.3333, 0.5, 0.2344], ["C", 0.5, 0.8333, 0.2344], ["C", 0.5, 0.3333, 0.2344], ["C", 0.6667, 0.6667, 0.2344], ["C", 0.8333, 0.0, 0.2344], ["C", 0.6667, 0.1667, 0.2344], ["C", 0.8333, 0.5, 0.2344], ["C", 0.0, 0.8333, 0.2344], ["C", 0.0, 0.3333, 0.2344], ["H", 0.1667, 0.6667, 0.2579], ["H", 0.3333, 0.0, 0.2579], ["H", 0.1667, 0.1667, 0.2579], ["H", 0.3333, 0.5, 0.2579], ["H", 0.5, 0.8333, 0.2579], ["H", 0.5, 0.3333, 0.2579], ["H", 0.6667, 0.6667, 0.2579], ["H", 0.8333, 0.0, 0.2579], ["H", 0.6667, 0.1667, 0.2579], ["H", 0.8333, 0.5, 0.2579], ["H", 0.0, 0.8333, 0.2579], ["H", 0.0, 0.3333, 0.2579], ["O", 0.9948, 0.4952, 0.6371], ["O", 0.8211, 0.3227, 0.6877], ["O", 0.6595, 0.0959, 0.7354], ["O", 0.8709, 0.3865, 0.8501], ["O", 0.3535, 0.5292, 0.9082], ["Ti", 0.1555, 0.1567, 0.6659], ["O", 0.8355, 0.1698, 0.6371], ["O", 0.6625, 0.8348, 0.6361], ["O", 0.8321, 0.8323, 0.6909], ["O", 0.6356, 0.1417, 0.9172], ["O", 0.5065, 0.9982, 0.9645], ["Ti", 0.0015, 0.1765, 0.7663], ["O", 0.3202, 0.1555, 0.6354], ["O", 0.3863, 0.1073, 0.7484], ["Ti", 0.1862, 0.0879, 0.8817], ["O", 0.8204, 0.0132, 0.7715], ["Zn", 0.6355, 0.8989, 0.7191], ["Zn", 0.1168, 0.4983, 0.7272], ["Zn", 0.4758, 0.2483, 0.8517], ["O", 0.7972, 0.6949, 0.9088], ["Ti", 0.5019, 0.3441, 0.7073], ["O", 0.639, 0.4815, 0.6858], ["O", 0.5714, 0.6434, 0.8595], ["O", 0.6778, 0.245, 0.7931], ["O", 0.7255, 0.6776, 0.7546], ["O", 0.6759, 0.343, 0.9634], ["O", 0.6053, 0.1634, 0.8593], ["O", 0.1801, 0.8288, 0.637], ["Zn", 0.7754, 0.5279, 0.7575], ["Zn", 0.3548, 0.9501, 0.8164], ["O", 0.9249, 0.4951, 0.7389], ["O", 0.0106, 0.6984, 0.854], ["Zn", 0.4942, 0.3313, 0.6507], ["Zn", 0.5093, 0.7229, 0.8864], ["O", 0.8844, 0.551, 0.7958], ["Zn", 0.6661, 0.1638, 0.6608], ["Zn", 0.4652, 0.0374, 0.7169], ["O", 0.1143, 0.2754, 0.7981], ["O", 0.1634, 0.5076, 0.6869], ["Ti", 0.9942, 0.8264, 0.6995], ["O", 0.4939, 0.1799, 0.6864], ["O", 0.4946, 0.5043, 0.6361], ["O", 0.9694, 0.2827, 0.7397], ["Zn", 0.6596, 0.0533, 0.7779], ["Zn", 0.256, 0.4172, 0.8718], ["O", 0.8317, 0.6755, 0.9648], ["O", 0.4212, 0.5755, 0.7939], ["O", 0.3483, 0.3405, 0.846], ["Zn", 0.9612, 0.167, 0.9094], ["Zn", 0.0588, 0.6585, 0.7716], ["Zn", 0.0406, 0.8368, 0.8244], ["Zn", 0.723, 0.523, 0.9377], ["Ti", 0.8797, 0.8647, 0.7652], ["Ti", 0.7743, 0.4062, 0.8203], ["O", 0.1942, 0.5859, 0.7671], ["Zn", 0.1948, 0.9723, 0.7596], ["O", 0.0022, 0.505, 0.9639], ["O", 0.8164, 0.1531, 0.9638], ["O", 0.6682, 0.33, 0.6362], ["Ti", 0.5141, 0.2443, 0.7768], ["O", 0.3183, 0.8514, 0.8552], ["O", 0.3402, 0.68, 0.6368], ["Ti", 0.1641, 0.6737, 0.8637], ["O", 0.3238, 0.6525, 0.9638], ["O", 0.1714, 0.8331, 0.9645], ["O", 0.3872, 0.1523, 0.8094], ["Ti", 0.5221, 0.5806, 0.7592], ["O", 0.9956, 0.9937, 0.9638], ["O", 0.6645, 0.9835, 0.6817], ["O", 0.1558, 0.9979, 0.6863], ["O", 0.0103, 0.0188, 0.6364], ["Ti", 0.7532, 0.2949, 0.8839], ["Zn", 0.3304, 0.4959, 0.6677], ["Zn", 0.1516, 0.6622, 0.6625], ["O", 0.3713, 0.1304, 0.8886], ["O", 0.1307, 0.6687, 0.9031], ["Zn", 0.5074, 0.1691, 0.9432], ["O", 0.3746, 0.8696, 0.6891], ["Zn", 0.6707, 0.6712, 0.6632], ["O", 0.9917, 0.6709, 0.6854], ["O", 0.5019, 0.9974, 0.6364], ["O", 0.6383, 0.3377, 0.7377], ["Zn", 0.1631, 0.6718, 0.9436], ["O", 0.4992, 0.5035, 0.9632], ["O", 0.9114, 0.3148, 0.9055], ["O", 0.502, 0.6831, 0.6824], ["O", 0.6589, 0.8404, 0.9633], ["O", 0.6496, 0.4478, 0.8405], ["O", 0.1421, 0.2284, 0.8926], ["Zn", 0.985, 0.7379, 0.8958], ["Zn", 0.8395, 0.9959, 0.6616], ["Zn", 0.6853, 0.5702, 0.8764], ["O", 0.0692, 0.0597, 0.7563], ["Zn", 0.8539, 0.3308, 0.9448], ["O", 0.2026, 0.5363, 0.8464], ["Ti", 0.3392, 0.5, 0.9464], ["O", 0.3343, 0.3126, 0.6827], ["O", 0.3401, 0.1603, 0.9626], ["Zn", 0.0033, 0.3356, 0.663], ["Zn", 0.2102, 0.4857, 0.8045], ["O", 0.0889, 0.9412, 0.9075], ["O", 0.0081, 0.8085, 0.7417], ["Zn", 0.8315, 0.5071, 0.6619], ["O", 0.5549, 0.4263, 0.7845], ["Ti", 0.4907, 0.8261, 0.6642], ["Zn", 0.5069, 0.5159, 0.8253], ["Zn", 0.3895, 0.7437, 0.7749], ["Zn", 0.4617, 0.9989, 0.883], ["O", 0.5262, 0.7484, 0.7452], ["Ti", 0.8015, 0.3029, 0.7263], ["O", 0.6991, 0.4162, 0.9007], ["O", 0.1729, 0.3302, 0.6373], ["Zn", 0.321, 0.9937, 0.6612], ["O", 0.4982, 0.8628, 0.9078], ["O", 0.4862, 0.9172, 0.7948], ["O", 0.7965, 0.9862, 0.916], ["O", 0.1802, 0.3445, 0.9628], ["O", 0.1265, 0.0257, 0.8444], ["O", 0.1731, 0.8457, 0.7928], ["Ti", 0.6426, 0.9807, 0.935], ["O", 0.8122, 0.6517, 0.6368], ["Zn", 0.83, 0.8417, 0.9397], ["Zn", 0.1637, 0.996, 0.9464], ["Zn", 0.2202, 0.1936, 0.8179], ["O", 0.8947, 0.8353, 0.8007], ["O", 0.0161, 0.1689, 0.6834], ["O", 0.4348, 0.4368, 0.734]]}, "definitions": "The barrier for holes is the channel's valence edge less the insulator's, and that for electrons is the insulator's conduction edge less the channel's. By our own rule, the glass's valence edge passes over one filled level for every 20 anions, which in oxides usually puts it 0.2 to 0.7 eV under the highest, and with nitrogen can put it further. Its conduction edge passes over up to as many empty levels that are spread over fewer than ten atoms.", "run_times": ["r²SCAN and HSE06 on the channel's crystal (8 atoms): 8 s on 16 vCPUs (Intel Xeon).", "melt, quench and vibrations of the glass with PET-MAD, 6 runs (124 atoms): 2,600 to 3,142 s each on 4 vCPUs (AMD EPYC).", "r²SCAN relaxation of the glass in the DFT code, 6 runs (124 atoms): 195 to 1,601 s each on 16 vCPUs (AMD EPYC, Intel Xeon).", "levels of the glass in the DFT code, once with HSE06 and twice with dielectric-dependent PBE0, 6 runs (124 atoms): 443 to 730 s each on 16 vCPUs (AMD EPYC, Intel Xeon).", "melt and quench of the insulator on the channel with PET-MAD, 10 runs (295 atoms): 630 to 1,746 s each on 16 vCPUs (AMD EPYC, Intel Xeon).", "r²SCAN relaxation of the stack in the DFT code, 10 runs (391 atoms): 179 to 427 s each on 16 vCPUs (AMD EPYC, Intel Xeon)."]}